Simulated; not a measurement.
{"property": "formation energy and charge levels of a defect in a 2D semiconductor or insulator", "host": "monolayer PtSe₂ (1T)", "formula": "PtSe2", "defect": "an adatom of W", "symbol": "W_ad", "series": ["Adatoms on monolayer PtSe₂, with what is put in changing", "Monolayers with W as an adatom, with the host changing"], "method": "Plane-wave PAW DFT in our DFT code, on a free-standing monolayer that repeats only in its plane, with no symmetry and no vibrations. r²SCAN+rVV10 made 131 rough relaxations in a cell of 36 sites at one k-point, from different sites, remade bonds, random moves and net spins, and from the lowest neutral shapes among 120 relaxations in a learned potential. The search had no starts from the learned potential PET-MAD. In 3,051 other cases its starts gave a neutral form over 0.1 eV (4% of a typical gap) below the other first starts' in 1.0%, and such a form of another defect in 2.4%. That test covered only neutral states. r²SCAN+rVV10 relaxed the lowest few at each charge in the main cell of 75 sites at Γ, and HSE06, which has no dispersion here, relaxed the lowest few of those, and each charge's shape at the next. r²SCAN+rVV10 also tried HSE06's lowest. rev-vdW-DF2 relaxed only r²SCAN+rVV10's lowest, or failing that HSE06's. Each of these three functionals has its own lattice, which is held. Forces were brought under 0.025 eV/Å. The charges from −2 to +2 were tried. The screened hybrid is a single point on HSE06's structure. It is r²SCAN with a share of exact exchange that follows the sheet's calculated screening, from 6% at short range to 100% at long range. Spin–orbit coupling is only in the values that name it, which are single points with any moment along the normal. Each listed charge's lowest state in the main cell was tested by our DFT code's search for lower electronic states. A charged cell is corrected to a lone defect by our own form of the dielectric-slab correction (after Komsa and others, Phys. Rev. X 4, 031044), with r²SCAN+rVV10's static polarisabilities and the far atoms' potentials. The large cell has 192 sites.", "lab_check_and_known_error": "This kind missed its lab check for levels, sites and ionisation energies, and passed it for the type of doping. The levels were measured by tunnelling in Mo and W dichalcogenides on substrates, while these sheets are free, and are themselves uncertain by 0.1 to 0.35 eV. With spin–orbit shifts added, HSE06's one-electron levels missed 21 measured depths by 0.30 eV on average (14% of the gap, against a mark of 10%), mostly by being shallower, and ordered 87% of clearly different pairs rightly. Its charge transition levels missed 12 by 0.29 eV (15%), the screened hybrid's by 0.27 (14%), and both ordered only 55% rightly. HSE06 had the measured type of doping in 24 of 26 cases, and the site, shape or spin in 10 of 14, some of them measured on thicker crystals, and two hosts' ionisation energies missed by 3% on average. Before doubtful measurements were set aside those were 25 of 29, 10 of 15 and, for three hosts, 6%. No formation energy was checked against a measurement. In r²SCAN+rVV10, and mostly in Mo and W dichalcogenides, a cell about twice as large moved formation energies and levels by 0.02 eV on average (under 1% of the mean energy or gap), though a shallow carrier's can move by 0.2. In that functional VASP repeated 49 formation energies to 0.02 eV on average (0.7% of their mean size), and 99 levels to under 0.01 eV (0.3% of the gap). In 59 cases from across this kind, a search with three times the starts found an HSE06 state that was over 0.1 eV lower (4% of a typical gap) at 10 of 195 charges, by up to 0.85 eV, though at none in a Mo or W dichalcogenide.", "definitions": "A defect counts as named while its guests stay near their sites and no other atom leaves its own by most of a bond. Other defects of the same atoms, such as swaps, weren't searched in full. Charge transition levels are thermodynamic, between the lowest shapes and spins found at each charge, and include the weakly screened energy of charging a sheet in vacuum. Of the band gaps, only the screened hybrid's and G₀W₀'s have that energy too, so a level just beyond another method's edge (a negative depth) can be inside a free sheet's gap. The screened hybrid's depths can be a few tenths of an eV too large, as its gap is mostly wider than G₀W₀'s and lacks spin–orbit coupling. A substrate or a dielectric would narrow the gap, and make donors and acceptors shallower. A carrier spreads over the cell if its mean weight on the outer half of the atoms is over 60% of that on all. A charge that is only such a carrier isn't counted, and a method that doesn't hold a charge has no value for its levels. A defect that is positive at mid-gap acts as a donor, and one that is negative as an acceptor, while a neutral one may still be a deep trap. There two charges are given where a level lies within 0.1 eV, and a neutral defect's spread carrier counts as given up. The screening length is 2π times the in-plane polarisability. One-electron levels are Kohn–Sham eigenvalues above that method's valence band, aligned by the far atoms with no charge correction. They're among the ten bands on either side of the last filled one, less those that spread over the cell. Without spin or spin–orbit coupling each holds two electrons. HSE06's solid reservoirs have r²SCAN+rVV10's cells, which are scaled to its own minimum unless they hold layers, chains or molecules. In a limit that is rich in one of the host's elements, the monolayer sets the other's, and no further compound is considered. A method in which the monolayer is unstable against its elements has no such limits. Heights count from the bent sheet, and nearest atoms are in Å from the defect's middle, with z along the normal. Moments are Hirshfeld's. A small v is a vacancy.", "notes": ["HSE06 suits metals poorly, so its formation energies that rest on metallic Pt are less sure, though the levels don't rest on that. In HSE06, r²SCAN+rVV10 and rev-vdW-DF2 that metal has a cohesion of about 4.9, 6.1 and 5.9 eV an atom.", "In HSE06 and r²SCAN+rVV10 neutral W_ad is metastable, since the same atoms are lower as another defect, which is described at the end. No barrier between them was calculated, and no other neutral value is of that form.", "W_ad(+1) has opposed moments in HSE06, which favours them, so it may be a broken-symmetry stand-in for the true spin state. Its largest moment is 1.5 μB there, and 1.3 in r²SCAN+rVV10.", "In HSE06 the level to the charge +2 lies well inside the valence band, and isn't listed.", "In HSE06 the level to the charge -2 lies well inside the conduction band, and isn't listed."], "host_values": {"lattice_constants_Å": {"HSE06": [3.692], "r²SCAN+rVV10": [3.684], "rev-vdW-DF2": [3.719]}, "bonds_in_HSE06_Å": {"Pt–Se": [2.5]}, "band_gap_eV": {"HSE06": 1.98, "screened hybrid": 2.47, "r²SCAN+rVV10": 1.57, "rev-vdW-DF2": 1.3, "r²SCAN+rVV10 with spin–orbit coupling": 1.4, "G₀W₀ from r²SCAN, on HSE06's structure": 2.35}, "valence_band_from_the_vacuum_eV": {"HSE06": -6.13, "screened hybrid": -6.44, "r²SCAN+rVV10": -5.95, "rev-vdW-DF2": -5.86, "r²SCAN+rVV10 with spin–orbit coupling": -5.75}, "static_screening_length_in_r²SCAN+rVV10_Å": 45.9, "formation_energy_eV_per_formula_unit": {"HSE06": -1.55, "r²SCAN+rVV10": -1.06, "rev-vdW-DF2": -0.88}}, "formation_energy_when_neutral_eV": {"caution": "Some of these results are doubtful; see the notes after them.", "from bcc W": {"HSE06": 4.15, "r²SCAN+rVV10": 4.26, "rev-vdW-DF2": 4.11, "r²SCAN+rVV10 in the large cell": 4.29}, "notes_on_the_results": {"caution": ["The defect overlaps its images, so this value depends on the cell's size. In r²SCAN+rVV10 it moves by +0.14 eV from Γ to the zone's boundary. At the charge 0 the same atoms were 2.4 eV lower as another defect, in HSE06, which isn't counted."]}}, "energy_released_as_the_free_neutral_atom_joins_the_sheet_eV": {"HSE06": 3.51, "r²SCAN+rVV10": 4.1, "rev-vdW-DF2": 4.62, "r²SCAN+rVV10 in the large cell": 4.06}, "charge_with_the_Fermi_level_at_mid_gap": {"HSE06": "0", "screened hybrid": "0", "r²SCAN+rVV10": "0", "rev-vdW-DF2": "0"}, "charges_stable_within_the_gap": {"HSE06": [1, 0, -1], "screened hybrid": [1, 0, -1]}, "charge_transition_levels": [{"transition": "(+1/0)", "caution": "Some of these results are doubtful; see the notes after them.", "from_the_vacuum_eV": {"HSE06": -5.57, "screened hybrid": -5.55, "r²SCAN+rVV10": -5.53, "rev-vdW-DF2": -5.55, "r²SCAN+rVV10 with spin–orbit coupling": -5.53, "r²SCAN+rVV10 in the large cell": -5.55}, "above_the_valence_band_eV": {"HSE06": 0.57, "screened hybrid": 0.89, "r²SCAN+rVV10": 0.42, "rev-vdW-DF2": 0.31, "r²SCAN+rVV10 with spin–orbit coupling": 0.22, "r²SCAN+rVV10 in the large cell": 0.4}, "below_the_conduction_band_eV": {"HSE06": 1.41, "screened hybrid": 1.58, "r²SCAN+rVV10": 1.15, "rev-vdW-DF2": 0.99, "r²SCAN+rVV10 with spin–orbit coupling": 1.18, "r²SCAN+rVV10 in the large cell": 1.17}, "notes_on_the_results": {"caution": ["At the charge +1 the same atoms were 1.2 eV lower as another defect, in HSE06, which isn't counted. At the charge 0 the same atoms were 2.4 eV lower as another defect, in HSE06, which isn't counted."]}}, {"transition": "(0/-1)", "caution": "Some of these results are doubtful; see the notes after them.", "from_the_vacuum_eV": {"HSE06": -4.47, "screened hybrid": -4.51, "r²SCAN+rVV10": -4.49, "rev-vdW-DF2": -4.54, "r²SCAN+rVV10 with spin–orbit coupling": -4.48, "r²SCAN+rVV10 in the large cell": -4.48}, "above_the_valence_band_eV": {"HSE06": 1.66, "screened hybrid": 1.93, "r²SCAN+rVV10": 1.46, "rev-vdW-DF2": 1.32, "r²SCAN+rVV10 with spin–orbit coupling": 1.27, "r²SCAN+rVV10 in the large cell": 1.47}, "below_the_conduction_band_eV": {"HSE06": 0.32, "screened hybrid": 0.54, "r²SCAN+rVV10": 0.11, "rev-vdW-DF2": -0.02, "r²SCAN+rVV10 with spin–orbit coupling": 0.12, "r²SCAN+rVV10 in the large cell": 0.1}, "notes_on_the_results": {"caution": ["At the charge 0 the same atoms were 2.4 eV lower as another defect, in HSE06, which isn't counted. At the charge -1 the same atoms were 0.2 eV lower as another defect, in HSE06, which isn't counted."]}}], "agreement_of_the_methods": "HSE06, r²SCAN+rVV10 and rev-vdW-DF2 agree on the sign of the formation energy from the elements, and span 0.15 eV, or 4% of the largest. HSE06, screened hybrid, r²SCAN+rVV10 and rev-vdW-DF2 agree on its charge at mid-gap. From the vacuum, the 4 functionals' (+1/0) levels span 0.04 eV, or 2% of HSE06's gap. From the vacuum, the 4 functionals' (0/-1) levels span 0.07 eV, or 4% of HSE06's gap.", "states": [{"charge": 1, "method": "HSE06", "net_spin_μB": 1, "structure": "One W lies 0.12 Å beyond the sheet's outer plane of atoms, in line with a site of Se on the sheet's far side along the normal, with 4 Se at 2.44 (×2), 2.47 and 2.50 Å and 3 Pt at 2.67, 2.73 and 2.81 Å. Of the host's atoms, these have drawn apart: Pt–Se from 2.50 to 3.34 Å and Pt–Se from 2.50 to 3.64 Å. The sheet bends by 0.3 Å across the cell.", "largest_moments_μB": ["W 1.47", "Se -0.36", "Pt -0.26", "Pt 0.08", "Pt 0.05"], "Bader_charges_e": ["W +1.30"], "one_electron_levels_in_the_gap_eV": {"HSE06": ["0.13: up, filled, 51% on Se, 29% on W, 20% on Pt", "0.44: up, filled, 63% on Se, 29% on Pt, 8% on W", "1.23: up, empty, 55% on Se, 36% on Pt, 8% on W", "1.53: up, empty, 52% on Se, 30% on Pt, 18% on W", "1.63: up, empty, 57% on Se, 38% on Pt, 6% on W", "1.96: up, empty, 62% on Se, 36% on Pt", "0.21: down, filled, 66% on Se, 32% on Pt", "0.41: down, filled, 65% on Se, 30% on Pt, 5% on W", "1.52: down, empty, 51% on Se, 37% on Pt, 11% on W", "1.68: down, empty, 53% on Se, 31% on Pt, 16% on W", "1.78: down, empty, 54% on Se, 36% on Pt, 10% on W", "1.93: down, empty, 55% on Se, 36% on Pt, 9% on W"], "r²SCAN+rVV10 with spin–orbit coupling": ["0.00: filled", "0.08: filled", "0.18: filled", "0.27: filled", "0.31: filled", "0.66: empty", "0.87: empty", "0.94: empty", "1.01: empty", "1.04: empty", "1.15: empty", "1.27: empty", "1.34 (×2): empty"]}, "charge_correction_eV": 0.79, "nearest_atoms": ["W 0.00 0.00 1.62", "Se -2.24 0.94 1.65", "Se 2.33 0.62 2.00", "Se -0.05 -0.18 -0.84", "Se 0.42 -2.43 1.98", "Pt -0.36 2.13 0.06", "Pt 2.04 -1.32 0.37", "Pt -2.11 -1.18 0.19"], "next_states_found": [{"higher_by_eV": {"HSE06": 0.71}, "net_spin_μB": 3, "structure": "One Se lies 0.67 Å outwards and 0.75 Å sideways from a site of Se, with 1 W at 2.39 Å and 2 Pt at 2.62 Å. From it, that site's other neighbours are 1 Pt at 3.89 Å. One W lies 0.82 Å beyond the sheet's outer plane of atoms, in a hollow, with 3 Se at 2.39 and 2.56 (×2) Å and 1 Pt at 2.51 Å. The sheet bends by 0.2 Å across the cell."}, {"higher_by_eV": {"HSE06": 1.03}, "net_spin_μB": 1, "structure": "One W lies 0.96 Å beyond the sheet's outer plane of atoms, in line with a site of Pt along the normal, with 3 Se at 2.40 and 2.46 (×2) Å and 1 Pt at 2.57 Å. Of the host's atoms, these have drawn apart: Pt–Se from 2.50 to 3.58 Å. The sheet bends by 0.2 Å across the cell."}]}, {"charge": 0, "method": "HSE06", "net_spin_μB": 2, "structure": "One W lies 0.14 Å beyond the sheet's outer plane of atoms, in line with a site of Se on the sheet's far side along the normal, with 4 Se at 2.44, 2.48 (×2) and 2.49 Å and 3 Pt at 2.73 Å. Of the host's atoms, these have drawn apart: Pt–Se from 2.50 to 3.57 Å (×2). The sheet bends by 0.3 Å across the cell.", "largest_moments_μB": ["W 1.56", "Pt 0.10"], "Bader_charges_e": ["W +1.28"], "one_electron_levels_in_the_gap_eV": {"HSE06": ["0.11: up, filled, 60% on Se, 20% on Pt, 19% on W", "0.19: up, filled, 46% on Se, 37% on W, 18% on Pt", "0.53: up, filled, 60% on Se, 33% on Pt, 7% on W", "0.62: up, filled, 61% on Se, 31% on Pt, 8% on W", "1.53: up, empty, 54% on Se, 32% on Pt, 15% on W", "1.67: up, empty, 54% on Se, 35% on Pt, 11% on W", "0.55 (×2): down, filled, 63% on Se, 33% on Pt", "1.62: down, empty, 53% on Se, 38% on Pt, 9% on W", "1.76: down, empty, 54% on Se, 33% on Pt, 13% on W", "1.90: down, empty, 54% on Se, 35% on Pt, 11% on W"], "r²SCAN+rVV10 with spin–orbit coupling": ["0.13: filled", "0.16: filled", "0.41 (×2): filled", "0.45: filled", "0.50: filled", "0.95: empty", "1.04: empty", "1.07: empty", "1.13: empty", "1.25: empty"]}, "nearest_atoms": ["W 0.00 0.00 1.59", "Se -2.11 1.22 1.53", "Se 0.03 -0.02 -0.88", "Se 2.35 0.70 1.98", "Se 0.57 -2.39 1.98", "Pt -0.24 2.26 0.08", "Pt -2.08 -0.92 0.08", "Pt 2.13 -1.23 0.38"], "next_states_found": [{"higher_by_eV": {"HSE06": 0.08}, "net_spin_μB": 2, "structure": "One W lies 0.05 Å beyond the sheet's outer plane of atoms, in line with a site of Se on the sheet's far side along the normal, with 4 Se at 2.44, 2.48 (×2) and 2.50 Å and 3 Pt at 2.60, 2.67 and 2.84 Å. Of the host's atoms, these have drawn apart: Pt–Se from 2.50 to 3.50 Å and Pt–Se from 2.50 to 3.59 Å. The sheet bends by 0.2 Å across the cell."}, {"higher_by_eV": {"HSE06": 1.24}, "net_spin_μB": 2, "structure": "One Se lies 0.69 Å outwards and 0.78 Å sideways from a site of Se, with 1 W at 2.38 Å and 2 Pt at 2.63 Å. From it, that site's other neighbours are 1 Pt at 3.94 Å. One W lies 0.78 Å beyond the sheet's outer plane of atoms, in a hollow, with 3 Se at 2.38 and 2.52 (×2) Å and 1 Pt at 2.51 Å. The sheet bends by 0.2 Å across the cell."}]}, {"charge": -1, "method": "HSE06", "net_spin_μB": 3, "structure": "One W lies 1.22 Å from the sheet's middle plane, in line with a site of Se on the sheet's far side along the normal, with 4 Se at 2.44, 2.47 and 2.50 (×2) Å and 3 Pt at 2.67 and 2.70 (×2) Å. Of the host's atoms, these have drawn apart: Pt–Se from 2.50 to 3.12 Å and Pt–Se from 2.50 to 3.65 Å (×2). The sheet bends by 0.3 Å across the cell.", "largest_moments_μB": ["W 1.63", "Pt 0.34", "Se 0.26", "Pt 0.07", "Pt 0.07", "Pt 0.05", "Pt 0.05"], "Bader_charges_e": ["W +1.28"], "one_electron_levels_in_the_gap_eV": {"HSE06": ["0.35: up, filled, 45% on W, 36% on Se, 18% on Pt", "0.38: up, filled, 44% on W, 38% on Se, 18% on Pt", "0.52: up, filled, 62% on Se, 32% on Pt, 6% on W", "0.61: up, filled, 62% on Se, 31% on Pt, 8% on W", "0.97: up, filled, 61% on Se, 32% on Pt, 8% on W", "1.78: up, empty, 55% on Se, 36% on Pt, 10% on W", "0.62: down, filled, 64% on Se, 33% on Pt", "0.73: down, filled, 62% on Se, 32% on Pt, 5% on W", "1.67: down, empty, 56% on Se, 37% on Pt, 6% on W", "1.88: down, empty, 55% on Se, 36% on Pt, 9% on W"], "r²SCAN+rVV10 with spin–orbit coupling": ["0.37 (×2): filled", "0.46: filled", "0.50: filled", "0.56: filled", "0.60: filled", "0.80: filled", "1.08: empty", "1.18: empty", "1.27: empty", "1.38: empty"]}, "charge_correction_eV": 0.73, "nearest_atoms": ["W 0.00 0.00 1.30", "Se -0.11 0.07 -1.14", "Se -2.14 1.23 1.38", "Se 2.30 0.75 1.95", "Se 0.50 -2.36 1.95", "Pt 2.20 -1.27 0.48", "Pt -0.30 2.30 -0.08", "Pt -2.14 -0.89 -0.08"], "next_states_found": [{"higher_by_eV": {"HSE06": 0.07}, "net_spin_μB": 3, "structure": "One W lies 0.20 Å beyond the sheet's outer plane of atoms, in line with a site of Se on the sheet's far side along the normal, with 4 Se at 2.42 and 2.48 (×3) Å and 3 Pt at 2.75 Å. Of the host's atoms, these have drawn apart: Pt–Se from 2.50 to 3.58 Å (×2). The sheet bends by 0.4 Å across the cell."}, {"higher_by_eV": {"HSE06": 0.12}, "net_spin_μB": 1, "structure": "One W lies 0.19 Å beyond the sheet's outer plane of atoms, in line with a site of Se on the sheet's far side along the normal, with 4 Se at 2.43 (×2), 2.45 and 2.48 Å and 3 Pt at 2.74 (×2) and 2.76 Å. Of the host's atoms, these have drawn apart: Pt–Se from 2.50 to 3.56 Å (×2). The sheet bends by 0.3 Å across the cell."}]}], "lowest_neutral_shapes_of_the_search": [{"method": "r²SCAN+rVV10, roughly, in the small cell", "above_the_lowest_eV": 0.0, "net_spin_μB": 2, "structure": "One W lies 0.03 Å beyond the sheet's outer plane of atoms, in line with a site of Se on the sheet's far side along the normal, with 4 Se at 2.43, 2.45 (×2) and 2.47 Å and 3 Pt at 2.72 Å. Of the host's atoms, these have drawn apart: Pt–Se from 2.51 to 3.50 Å and Pt–Se from 2.51 to 3.51 Å. The sheet bends by 0.2 Å across the cell."}, {"method": "r²SCAN+rVV10, roughly, in the small cell", "above_the_lowest_eV": 0.98, "net_spin_μB": 4, "structure": "One W lies 0.96 Å beyond the sheet's outer plane of atoms, in a hollow, with 3 Se at 2.35 and 2.58 (×2) Å and 1 Pt at 2.53 Å. Of the host's atoms, these have drawn apart: Pt–Se from 2.51 to 3.68 Å."}, {"method": "r²SCAN+rVV10, roughly, in the small cell", "above_the_lowest_eV": 1.48, "net_spin_μB": 6, "structure": "One W lies 1.21 Å beyond the sheet's outer plane of atoms, in line with a site of Pt along the normal, with 3 Se at 2.40 and 2.50 (×2) Å and 1 Pt at 2.77 Å. Of the host's atoms, these have drawn apart: Pt–Se from 2.51 to 3.24 Å."}], "the_same_neutral_atoms_as_another_defect": {"lower_by_eV": {"HSE06": 2.37, "r²SCAN+rVV10": 2.6}, "method": "HSE06", "net_spin_μB": 0, "structure": "One Se lies 1.92 Å outwards from a site of Se, with 1 W at 2.22 Å. From it, that site's other neighbours are 3 Pt at 3.92 Å. One W lies 0.30 Å inwards from a site of Se, with 4 Se at 2.22 and 3.11 (×3) Å and 3 Pt at 2.44 Å."}, "run_times": ["r²SCAN+rVV10 single point in our DFT code (36 atoms): 16 s on 4 vCPUs (AMD EPYC).", "r²SCAN+rVV10 rough relaxations of the search, up to eight in turn, in our DFT code, 26 runs (37 atoms): 143 to 3,213 s each on 4 vCPUs (AMD EPYC 9755).", "relaxations with a learned potential, and not DFT (37 atoms): 5 s on one shared H100.", "r²SCAN+rVV10 single point in our DFT code, 7 runs (75 to 76 atoms): 33 to 197 s each on 16 vCPUs (AMD EPYC, AMD EPYC 9755, Intel Xeon 6975P-C).", "r²SCAN+rVV10 relaxation in our DFT code, 21 runs (76 atoms): 103 to 689 s each on 16 vCPUs (AMD EPYC 9755, Intel Xeon 6975P-C).", "HSE06 single point in our DFT code (75 atoms): 15 s on one H200.", "HSE06 relaxation in our DFT code, 27 runs (76 atoms): 13 to 38 s each on one H100.", "r²SCAN+rVV10 search for a lower electronic state in our DFT code, 8 runs (76 atoms): 307 to 510 s each on 16 vCPUs (AMD EPYC 9755, Intel Xeon 6975P-C).", "HSE06 search for a lower electronic state in our DFT code, 7 runs (76 atoms): 27 to 34 s each on one H100.", "screened hybrid single point in our DFT code (75 atoms): 23 s on one H200.", "screened hybrid single point with a search for a lower electronic state in our DFT code, 5 runs (76 atoms): 85 to 92 s each on one H100.", "rev-vdW-DF2 single point in our DFT code (75 atoms): 21 s on 16 vCPUs (AMD EPYC).", "rev-vdW-DF2 relaxation with a search for a lower electronic state in our DFT code, 5 runs (76 atoms): 224 to 265 s each on 16 vCPUs (AMD EPYC 9755, Intel Xeon 6975P-C).", "r²SCAN+rVV10 spin–orbit single point in our DFT code (75 atoms): 12 s on one H100.", "r²SCAN+rVV10 spin–orbit single point with a search for a lower electronic state in our DFT code, 5 runs (76 atoms): 33 to 113 s each on one H100.", "r²SCAN+rVV10 single point in our DFT code (192 atoms): 16 s on one H200.", "r²SCAN+rVV10 relaxation in our DFT code, 5 runs (193 atoms): 41 to 57 s each on one H100."]}